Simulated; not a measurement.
{"material": "amorphous SiO₂/largely crystalline HfO₂ with an oxide layer of 50% Be and 50% P", "family": "dipole layers between amorphous silica and largely crystalline hafnia", "design": {"dopant": "Be", "codopant": "P", "share": 50}, "added_cations_1e14_per_cm2": {"Be": 3.63, "P": 3.63}, "method": "Learned potentials made this structure. NEP89 quenched the two films, and PET-MAD relaxed them, and then, with every mass set to 25 u, melted the middle of the stack at 5000 K, held it at 3200 K for 4.5 ps, cooled it to 1400 K in 9 ps and then to 100 K, and relaxed it. r²SCAN at 500 eV (PAW, Γ point, dipole correction) then relaxed it for up to 12 steps, towards 0.12 eV/Å. Atoms tagged 0 stayed where the potentials put them, and those tagged 2 moved as one body. The undoped stacks' and crystalline oxides' values were calculated beforehand in the DFT code, with the same PAW files. A threshold shift is the vacuum step of a blank, which is the same stack with a layer of HfO₂, less this stack's. In trials with P alone, no chain of bonds joined the silica to the hafnia in 3 of 16 cells. The shift of such a cell is that of two separate faces with the oxide between them, and not of a bonded gate stack.", "check_against_measurements": "This method missed its check: for six elements, differences between mean shifts were 0.32 V off, where 0.25 was allowed and predicting no change gives 0.44. That supports a large change's direction, and not its size. The other quantities are unchecked. No measured shift was compared for Be. No measured shift was compared for P.", "limits": "There is no silicon channel, gate metal or fixed charge, and the layer was put at the interface by hand. The potentials have no explicit long-range electrostatics. PET-MAD's energies favour large dipoles more than r²SCAN's do, so it probably exaggerates differences between layers. The slab's free faces can set its gap. The melt's height is fixed by an assumed volume for each oxide, which the added thickness mostly repeats.", "note": "This is one small glass. Its step scatters from glass to glass by 0.6 to 1.2 V, depending on the layer, so only the mean of many is a prediction. A state's shares are as the DFT code divides it among the atoms, and another division would give other shares.", "zero_of_the_shifts": "The blank only adds HfO₂ to HfO₂, which should shift nothing, yet its vacuum step lies 0.26 ± 0.05 V from that of the stack with no layer, for an unknown cause. So the zero of these shifts is unsure by about that much, and those from the blank were mostly more negative than the measured ones. This layer's mean shift is negative from the blank and positive from the stack with no layer, so the calculation doesn't show which way it moves a threshold.", "threshold_shift_of_all_cells_V": {"mean": -0.254, "standard_error": 0.106, "cells": 126, "mean_from_the_stack_with_no_layer": 0.026}, "r2SCAN": {"vacuum_step_hafnia_less_silica_eV": 0.048, "slab_gap_eV": 4.077, "highest_filled_state_shares": {"O": 0.95, "Si": 0.0, "Hf": 0.05, "Be": 0.0, "P": 0.0}, "lowest_empty_state_shares": {"O": 0.5, "Si": 0.05, "Hf": 0.44, "Be": 0.0, "P": 0.0}, "threshold_shift_V": -0.964, "largest_force_left_eV_per_angstrom": 0.064, "dopants": {"Be": {"effective_coordination_number": 3.19, "oxygen_bond_angstrom": 1.576, "share_of_its_oxygens_on_Si": 0.33, "share_of_its_oxygens_on_Hf": 0.42}, "P": {"effective_coordination_number": 3.95, "oxygen_bond_angstrom": 1.534, "share_of_its_oxygens_on_Si": 0.19, "share_of_its_oxygens_on_Hf": 0.56}}, "Si_O_Si_bridges": 42, "oxygens_on_one_Si": 11, "O_O_bonds": 0}, "structure_from_the_learned_potentials": {"cell_angstrom": [10.5, 10.5, 30.0], "elements": "O O O O O O O O O O Si O O Si O Si O Si Si Si O O Si O Si Si O O O O O O O O O Si Si Si Si O O O O Si Si Si Si O O O O O O Si O Si Si Si O Si Si O O O Si O O O O O O O O O Hf O O Hf O O O O Hf Hf O Hf Hf O O O O O O O Hf Hf Hf O O O Hf O O O O Hf O O O O O Hf Hf O O O O Hf O O O Hf Hf O O Hf Hf O O O Hf O Hf O O Hf Hf O Hf O Hf O O O O O Be O P O P O O O Be O O O Be O P Be O O O P", "tags": "1111110101100110011011001100011111101000000011001010110101000101010000002122121222221111211211111221122111122212122222112121221122222111112122111111111111111111111111", "positions_angstrom": [[0.984, 2.819, 11.884], [5.756, 3.824, 12.578], [0.413, 7.982, 12.394], [1.081, 0.496, 10.537], [9.54, 4.285, 11.04], [9.842, 3.932, 13.632], [4.453, 9.65, 7.197], [0.962, 5.489, 12.255], [8.537, 1.467, 6.748], [8.832, 6.959, 11.203], [4.83, 3.312, 13.873], [7.376, 3.233, 5.435], [0.946, 4.693, 7.437], [3.399, 0.848, 12.718], [6.008, 0.288, 11.072], [6.876, 3.673, 9.359], [5.668, 2.308, 6.96], [5.633, 9.558, 12.018], [1.697, 1.976, 10.691], [7.638, 4.477, 6.476], [7.222, 4.884, 10.505], [7.004, 2.148, 9.809], [7.037, 1.801, 6.22], [3.736, 7.984, 9.256], [9.548, 5.015, 14.79], [10.24, 10.244, 10.009], [4.227, 7.091, 6.849], [0.634, 2.072, 7.029], [2.06, 8.692, 7.33], [7.606, 7.792, 14.814], [4.433, 1.802, 13.543], [4.788, 5.904, 11.062], [6.713, 9.537, 13.212], [9.293, 9.699, 11.157], [7.966, 5.244, 14.985], [10.15, 5.696, 7.461], [6.926, 6.388, 14.485], [1.544, 3.213, 7.766], [5.978, 0.838, 9.608], [6.539, 0.26, 5.844], [0.088, 8.867, 9.163], [5.784, 6.479, 8.826], [7.687, 3.846, 7.974], [4.573, 2.698, 8.086], [6.031, 5.217, 11.838], [4.951, 7.199, 10.043], [0.469, 8.68, 7.581], [9.09, 5.178, 6.336], [5.675, 8.257, 11.029], [5.279, 3.87, 9.001], [5.452, 6.297, 15.124], [10.352, 9.984, 6.805], [2.188, 6.927, 13.816], [7.178, 9.355, 14.764], [9.738, 0.863, 8.935], [0.103, 4.071, 12.225], [5.798, 6.813, 7.218], [8.899, 5.62, 10.422], [4.536, 1.378, 9.042], [9.944, 0.983, 7.335], [3.575, 8.362, 7.667], [6.509, 7.61, 17.542], [6.461, 5.6, 6.39], [3.169, 1.671, 11.3], [6.073, 9.755, 7.06], [4.14, 9.888, 12.527], [9.519, 5.755, 8.954], [6.605, 8.215, 6.908], [3.15, 3.108, 7.426], [6.627, 10.364, 8.476], [1.504, 2.949, 9.354], [10.481, 7.232, 7.064], [4.641, 1.349, 22.747], [3.703, 2.594, 19.341], [1.139, 8.07, 24.137], [1.136, 9.324, 22.554], [8.408, 2.906, 18.688], [6.388, 5.486, 23.036], [4.826, 10.3, 18.62], [1.141, 6.599, 22.749], [6.387, 4.111, 24.507], [8.135, 9.326, 22.554], [9.888, 5.487, 23.037], [4.64, 2.819, 24.138], [3.159, 0.004, 20.714], [2.916, 0.734, 18.736], [9.662, 1.394, 19.186], [9.651, 0.164, 20.829], [8.138, 6.602, 22.747], [9.905, 2.931, 20.687], [1.144, 4.126, 18.789], [1.142, 4.073, 22.557], [6.109, 2.284, 17.55], [5.541, 3.241, 15.363], [1.087, 5.393, 17.38], [1.406, 3.326, 20.503], [4.345, 3.239, 17.33], [2.89, 1.671, 24.564], [2.888, 4.112, 24.515], [2.354, 9.436, 17.676], [7.977, 9.574, 20.451], [9.884, 1.672, 24.564], [2.89, 6.922, 24.565], [6.353, 5.258, 20.901], [6.51, 8.055, 20.454], [3.506, 6.069, 15.105], [1.216, 1.525, 19.439], [6.388, 9.362, 24.512], [8.139, 1.354, 22.738], [4.639, 6.601, 22.745], [3.59, 8.245, 15.895], [9.886, 0.236, 23.038], [4.796, 3.875, 20.475], [6.387, 6.92, 24.564], [9.888, 6.922, 24.563], [4.644, 9.325, 22.552], [4.636, 4.074, 22.556], [2.888, 0.236, 23.037], [2.92, 4.693, 20.917], [7.808, 0.461, 18.992], [1.138, 1.349, 22.754], [4.762, 9.291, 20.457], [4.64, 8.07, 24.136], [8.153, 5.793, 19.114], [2.889, 9.363, 24.506], [8.138, 2.82, 24.133], [5.07, 8.877, 17.243], [6.267, 0.031, 21.007], [8.139, 4.078, 22.551], [6.393, 1.669, 24.561], [8.138, 8.071, 24.138], [9.887, 4.114, 24.508], [6.391, 0.234, 23.036], [10.498, 6.577, 18.585], [9.776, 0.802, 17.165], [6.042, 6.59, 19.161], [8.127, 3.968, 20.375], [5.039, 4.817, 18.664], [1.138, 2.822, 24.141], [6.499, 2.725, 20.239], [2.889, 5.484, 23.041], [9.883, 9.364, 24.509], [9.808, 5.572, 20.82], [3.194, 1.727, 17.0], [3.016, 4.906, 16.649], [6.012, 9.806, 15.762], [9.581, 8.263, 11.56], [6.755, 6.208, 12.858], [9.206, 0.937, 15.753], [10.355, 1.174, 14.793], [0.832, 6.767, 13.158], [10.293, 4.648, 16.144], [9.175, 7.946, 20.071], [1.56, 7.236, 16.541], [6.707, 2.422, 16.134], [3.671, 4.438, 13.991], [4.375, 7.761, 19.06], [1.324, 9.444, 15.379], [7.027, 1.946, 18.825], [8.098, 1.995, 15.642], [2.118, 8.663, 16.376], [1.097, 0.279, 14.54], [10.239, 6.429, 14.223], [2.059, 0.633, 13.489], [8.556, 10.085, 15.251], [9.432, 6.531, 19.657]]}, "structure_after_r2SCAN": {"cell_angstrom": [10.5, 10.5, 30.0], "elements": "O O O O O O O O O O Si O O Si O Si O Si Si Si O O Si O Si Si O O O O O O O O O Si Si Si Si O O O O Si Si Si Si O O O O O O Si O Si Si Si O Si Si O O O Si O O O O O O O O O Hf O O Hf O O O O Hf Hf O Hf Hf O O O O O O O Hf Hf Hf O O O Hf O O O O Hf O O O O O Hf Hf O O O O Hf O O O Hf Hf O O Hf Hf O O O Hf O Hf O O Hf Hf O Hf O Hf O O O O O Be O P O P O O O Be O O O Be O P Be O O O P", "tags": "1111110101100110011011001100011111101000000011001010110101000101010000002122121222221111211211111221122111122212122222112121221122222111112122111111111111111111111111", "positions_angstrom": [[0.792, 2.696, 11.836], [5.74, 3.786, 12.547], [0.362, 7.868, 12.352], [1.147, 0.452, 10.458], [9.443, 4.274, 11.001], [9.675, 3.856, 13.587], [4.453, 9.65, 7.197], [0.877, 5.365, 12.24], [8.537, 1.467, 6.748], [8.754, 6.993, 11.143], [4.81, 3.256, 13.838], [7.376, 3.233, 5.435], [0.946, 4.693, 7.437], [3.348, 0.853, 12.717], [6.012, 0.267, 11.063], [6.876, 3.673, 9.359], [5.668, 2.308, 6.96], [5.559, 9.556, 12.003], [1.658, 1.963, 10.682], [7.638, 4.477, 6.476], [7.178, 4.895, 10.486], [7.003, 2.147, 9.805], [7.037, 1.801, 6.22], [3.736, 7.984, 9.256], [9.461, 4.922, 14.78], [10.258, 10.24, 10.007], [4.227, 7.091, 6.849], [0.634, 2.072, 7.029], [2.06, 8.692, 7.33], [7.509, 7.76, 14.812], [4.464, 1.729, 13.514], [4.76, 5.891, 11.061], [6.573, 9.522, 13.242], [9.329, 9.71, 11.172], [7.9, 5.21, 15.033], [10.15, 5.696, 7.461], [6.873, 6.339, 14.479], [1.544, 3.213, 7.766], [5.978, 0.838, 9.608], [6.539, 0.26, 5.844], [0.088, 8.867, 9.163], [5.784, 6.479, 8.826], [7.687, 3.846, 7.974], [4.573, 2.698, 8.086], [6.002, 5.193, 11.834], [4.939, 7.188, 10.046], [0.469, 8.68, 7.581], [9.09, 5.178, 6.336], [5.646, 8.244, 11.036], [5.279, 3.87, 9.001], [5.373, 6.194, 15.03], [10.352, 9.984, 6.805], [2.108, 6.804, 13.78], [7.051, 9.313, 14.785], [9.738, 0.863, 8.935], [-0.033, 3.98, 12.201], [5.798, 6.813, 7.218], [8.848, 5.636, 10.402], [4.536, 1.378, 9.042], [9.944, 0.983, 7.335], [3.575, 8.362, 7.667], [6.281, 7.455, 17.476], [6.461, 5.6, 6.39], [3.12, 1.747, 11.337], [6.073, 9.755, 7.06], [4.038, 9.888, 12.419], [9.519, 5.755, 8.954], [6.605, 8.215, 6.908], [3.15, 3.108, 7.426], [6.627, 10.364, 8.476], [1.504, 2.949, 9.354], [10.481, 7.232, 7.064], [4.476, 1.182, 22.728], [3.607, 2.431, 19.3], [0.974, 7.903, 24.118], [0.972, 9.157, 22.535], [8.258, 2.768, 18.667], [6.223, 5.318, 23.018], [4.689, 10.181, 18.626], [0.976, 6.431, 22.73], [6.222, 3.943, 24.488], [7.97, 9.159, 22.535], [9.724, 5.32, 23.018], [4.476, 2.651, 24.12], [2.993, -0.137, 20.687], [2.789, 0.63, 18.714], [9.509, 1.257, 19.174], [9.497, 0.012, 20.807], [7.973, 6.434, 22.728], [9.745, 2.796, 20.661], [1.061, 4.016, 18.761], [0.977, 3.905, 22.538], [5.994, 2.168, 17.507], [5.491, 3.213, 15.335], [1.016, 5.28, 17.357], [1.234, 3.187, 20.492], [4.229, 3.119, 17.308], [2.726, 1.504, 24.546], [2.723, 3.944, 24.496], [2.341, 9.328, 17.566], [7.825, 9.426, 20.435], [9.719, 1.505, 24.545], [2.726, 6.755, 24.546], [6.184, 5.116, 20.874], [6.35, 7.913, 20.403], [3.442, 5.941, 15.044], [1.07, 1.402, 19.407], [6.223, 9.195, 24.493], [7.974, 1.186, 22.719], [4.474, 6.433, 22.726], [3.483, 8.1, 15.789], [9.721, 0.069, 23.019], [4.645, 3.726, 20.464], [6.222, 6.752, 24.545], [9.724, 6.754, 24.544], [4.48, 9.158, 22.533], [4.471, 3.906, 22.537], [2.723, 0.069, 23.018], [2.764, 4.527, 20.901], [7.661, 0.318, 18.971], [0.973, 1.181, 22.735], [4.597, 9.155, 20.447], [4.475, 7.903, 24.118], [7.97, 5.651, 19.065], [2.724, 9.196, 24.487], [7.974, 2.653, 24.114], [4.876, 8.77, 17.233], [6.111, -0.127, 20.987], [7.974, 3.911, 22.532], [6.228, 1.502, 24.542], [7.973, 7.903, 24.119], [9.722, 3.946, 24.489], [6.226, 0.066, 23.017], [10.312, 6.401, 18.501], [9.652, 0.713, 17.143], [5.859, 6.458, 19.121], [7.96, 3.833, 20.346], [4.86, 4.68, 18.643], [0.974, 2.654, 24.122], [6.345, 2.581, 20.212], [2.725, 5.316, 23.022], [9.719, 9.196, 24.49], [9.642, 5.44, 20.764], [3.058, 1.626, 16.961], [2.941, 4.807, 16.59], [5.881, 9.712, 15.794], [9.555, 8.251, 11.545], [6.776, 6.153, 12.841], [9.109, 0.896, 15.729], [10.276, 1.113, 14.786], [0.75, 6.653, 13.131], [10.268, 4.514, 16.084], [9.01, 7.805, 19.979], [1.424, 7.153, 16.504], [6.635, 2.391, 16.126], [3.604, 4.334, 13.901], [4.192, 7.622, 19.044], [1.24, 9.357, 15.299], [6.884, 1.804, 18.802], [8.033, 1.985, 15.623], [2.026, 8.549, 16.282], [1.037, 0.244, 14.538], [10.149, 6.331, 14.186], [2.025, 0.661, 13.522], [8.426, 10.072, 15.211], [9.259, 6.381, 19.588]]}, "run_times": ["melt and quench of 2 cells with the learned potential PET-MAD, 64 runs (166 atoms): 2,256 to 5,092 s each on 4 vCPUs (AMD EPYC, Intel Xeon).", "r²SCAN relaxation, 126 runs (166 atoms): 120 to 810 s each on 16 vCPUs (AMD EPYC, Intel Xeon).", "HSE06 single point, 4 runs (166 atoms): 592 to 668 s each on 16 vCPUs (AMD EPYC, Intel Xeon)."]}